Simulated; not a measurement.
{"formula": "BaEuMnS3", "space_group": "Cmcm", "property": "band gap", "method": {"name": "HSE06, without phonons or spin–orbit coupling", "program": "our DFT code", "known_error": "In our tests on three rock-salt chalcogenides of divalent europium, HSE06's gap was 1 to 1.5 eV narrower than the measured one, and we have no test on its other compounds."}, "notes": ["The least direct gap is taken within one spin.", "With divalent europium this gap depends on the code: VASP's is usually about 0.3 eV narrower than our DFT code's.", "HSE06 can hold up moments and open a false gap in a compound that is really a metal, as many with one d electron or a mixed valence are.", "HSE06 with spin–orbit coupling isn't set up here for magnets.", "Coordinates of k are in the reciprocal axes of the conventional cell.", "The remaining notes are on the crystal's structure and ground state.", "r²SCAN can make the volume of a compound of divalent Eu 5% too small.", "r²SCAN+rVV10 can give a metal moments that are too large, or that the real one lacks, and can choose the wrong order."], "caution": "The crystal's structure or ground state is in some doubt; see the notes after the results.", "values": {"band_gap_eV": 0.99, "gap_type": "indirect, but nearly direct", "valence_top_at": "Γ", "conduction_bottom_at": "zone-boundary point k = (0, 1, 0)", "least_direct_gap_eV": 1.01, "least_direct_gap_at": "zone-boundary point k = (0, 1, 0)", "band_gap_with_spin_orbit_eV": null}, "structure": {"cell": {"a": 4.15, "b": 13.636, "c": 10.823}, "sites": [["Ba", "4c", 0, 0.2552, 0.25], ["Eu", "4a", 0, 0, 0], ["Mn", "4c", 0, 0.5326, 0.25], ["S", "4c", 0, 0.9329, 0.25], ["S", "8f", 0, 0.3637, 0.5755]], "relaxed_in": "r²SCAN+rVV10", "starting_structure": "a calculated one from the Open Quantum Materials Database"}, "ground_state": {"method": "r²SCAN+rVV10", "program": "our DFT code", "energy_above_hull_meV_per_atom": 50, "band_gap_eV": 0.0, "magnetic_order": "ferrimagnetic", "kind_of_order_is_decided_in_this_method": false}, "notes_on_the_results": {"notes": ["Both edges belong to the majority spin.", "The structure was relaxed as a metal's, since r²SCAN+rVV10 leaves it no gap.", "The remaining notes are on the crystal's structure and ground state.", "The magnetic order is undecided, since the lowest states are too close to rank with confidence.", "r²SCAN puts europium's filled 4f states too high, which often closes a gap, and then makes its magnetic order unreliable. In that functional the crystal's electrons nearly fill whole bands, so the real one may well be a semiconductor."]}, "run_times": {"this_property": ["Our DFT code, HSE06 single point with band energies (12 atoms, 81 k-points, bands at 5 k-points, spin-polarised): 75 s on 16 vCPUs (Intel Xeon).", "Our DFT code, PBEsol+U single point (12 atoms, 12 k-points, spin-polarised): 7 s on 4 vCPUs (Intel Xeon).", "Our DFT code, HSE06 single point (12 atoms, 81 k-points, spin-polarised): 24 s on 16 vCPUs (AMD EPYC).", "Together these used 27 vCPU-minutes."]}}